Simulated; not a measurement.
{"fragment": "CH3I", "formula": "CH3I", "face": "TaSi₂(10-12)", "about": "Part of a network of reactions for the thermal atomic layer deposition of TaSi2 on itself. The slab was cut from the crystal at rev-vdW-DF2's lattice (a = 4.800, c = 6.586 Å), and is 7.6 Å thick, with its lowest 52% of atoms held and Si outermost. In rev-vdW-DF2 it had the lowest surface energy of 24 endings of 6 low-index faces that aren't polar, each in its smallest cell, at chemical potentials midway between those of the film's equilibria with its two neighbouring solids. In rev-vdW-DF2's tests of this slab with Cl, CO and an adatom, a finer k-mesh than the energies' moved an energy of adsorption by up to 0.009 eV (0.6%), a wider cell (where the site was the same) by 0.01 eV (0.7%), and more held layers by 0.06 eV (3.8%), where the percentages are of those energies' mean size.", "method": "Plane-wave PAW DFT. rev-vdW-DF2 made the structures and vibrations, from starts that learned potentials proposed, and r²SCAN+rVV10, optB88-vdW and RPBE are single points on those structures. optB88-vdW is close kin to rev-vdW-DF2, so their agreement shows little, and RPBE has no dispersion, so it binds large fragments too weakly. A star marks what is adsorbed. Each fragment is alone in its cell on a clean face, where a film that grows is crowded and rough. Energies are electronic, with no zero-point energy unless they say so. The slab is Ta27Si60, with its lowest 45 atoms held, in a cell of 1.53 nm² by 25 Å, with a dipole correction. Its k-mesh is 2×2 shifted for structures and 3×3 shifted for energies, which are extrapolated from a Gaussian smearing of 0.2 eV. Each energy had a search for lower electronic states. rev-vdW-DF2's also tested for a magnet, and the other methods have spin only where it found one. Free molecules and solids were relaxed in rev-vdW-DF2 too, in cells and meshes of their own, and each method has one cutoff for them and the slab. Atoms count as bonded within 1.22 times the sum of their covalent radii plus 0.1 Å, and hollows of different stacking aren't told apart. Wavenumbers are with the slab held still, so by the reduced mass the stretch of a bond to one of its atoms is too low, by up to about half where that atom is much the lighter.", "search": "The learned potential PET-MAD relaxed 40 starts, which were made by docking it at random sites. It then tried 16 changes to the lowest. Another learned potential relaxed 96 more starts. DFT relaxed 5 of the proposed structures.", "known_errors": ["Against 9 binding energies of H, O and small molecules on Ru, Rh and Ir, derived from measurements, the mean absolute error was 0.33 eV (29% of the mean size) in rev-vdW-DF2, 0.49 (43%) in r²SCAN+rVV10, 0.33 (29%) in optB88-vdW and 0.29 (25%) in RPBE. In rev-vdW-DF2, all of them were too strong. RPBE's error is mostly that of NH₃ and two alkanes, which it binds too weakly or not at all. In rev-vdW-DF2, 7 differences between them of over 0.2 eV (0.61 on average) were 25% off, and 100% had the right sign. So rev-vdW-DF2 missed our pass mark (0.2 eV and 25%, with differences under 50% off and 85% right in sign). Trends between faces are barely tested. No measured case had a halogen, a precursor or a large ligand, or was on Mo or a compound.", "A random 75 early fragments were searched again, about three times as hard and from another seed. In rev-vdW-DF2 that found a state over 0.1 eV lower (3% of a mean formation energy) in 6 of them, by at most 0.8 eV. The larger ones among them had had about 50 to 65 starts on PET-MAD, where later ones have 112."], "adsorption_energy_eV": {"reaction": "CH3I(g) → CH3I*", "rev-vdW-DF2": -0.6, "r²SCAN+rVV10": -0.64, "optB88-vdW": -0.6, "RPBE": 0.01, "range": "0.65 eV, 141% of their mean size (0.04 eV without RPBE)", "signs": "too near zero to tell"}, "formation_energy_eV": {"reaction": "CH4(g) + HI(g) → CH3I* + H2(g)", "rev-vdW-DF2": 0.06, "r²SCAN+rVV10": 0.09, "optB88-vdW": 0.03, "RPBE": 0.75, "range": "0.72 eV, 310% of their mean size (0.06 eV without RPBE)", "signs": "too near zero to tell"}, "desorption": {"about": "Whole, by detailed balance with an ideal gas, assuming that every collision sticks with no barrier, on 15 sites a nm². It may react sooner. The adsorbate's atoms vibrate harmonically on a rigid slab, with imaginary modes and those under 50 cm⁻¹ raised to that, which understates the entropy of what is loosely bound.", "°C": [200, 300, 400], "rev-vdW-DF2_zero_point_change_on_adsorbing_eV": 0.01, "free_energy_of_adsorption_at_10_Pa_eV": {"rev-vdW-DF2": [0.53, 0.75, 0.97], "r²SCAN+rVV10": [0.48, 0.71, 0.92], "optB88-vdW": [0.52, 0.75, 0.97]}, "log10_rate_constant_per_s": {"rev-vdW-DF2": [9.4, 10.4, 11.0], "r²SCAN+rVV10": [9.0, 10.0, 10.7], "optB88-vdW": [9.4, 10.4, 11.0], "range": [0.4, 0.4, 0.3]}, "unbound_at_this_structure_or_too_weakly_bound_for_a_rate_in": ["RPBE"]}, "in_rev-vdW-DF2": {"bonded": "I to 1 Ta", "bonds_to_the_slab_Å": {"I5–Ta(s)": [2.96]}, "own_bonds_Å": {"C1–H2": 1.09, "C1–H3": 1.09, "C1–H4": 1.09, "C1–I5": 2.19}, "bader_charge_e": 0.01, "bader_charges_e": {"C1": -0.18, "H2": 0.06, "H3": 0.05, "H4": 0.05, "I5": 0.04}, "work_function_eV": {"clean": 4.94, "with_it": 4.39}, "d_band_centre_of_the_bonded_atoms_when_clean_eV": 0.62, "largest_move_of_a_slab_atom_Å": 0.1, "wavenumbers_cm-1": "28 41 66 83 98 120 444 829 832 1188 1393 1402 2971 3087 3101", "poses_and_their_eV_above_it_on_the_structures_mesh": [["I to 1 Ta", 0.0], ["I to 1 Ta", 0.08]], "structure_Å": "C1 0.00 0.00 3.14; H2 0.23 1.02 2.81; H3 0.72 -0.73 2.75; H4 -0.12 -0.07 4.22; I5 -1.93 -0.54 2.25; Ta(s) -1.56 -0.63 -0.68"}, "run_times": ["a search for a fragment's poses with the learned potential PET-MAD (92 atoms): 157 s on 16 vCPUs (AMD EPYC).", "relaxations with a learned potential, and not DFT (92 atoms): 14 s on one shared H100.", "rev-vdW-DF2 relaxation of a slab, 6 runs (87 to 92 atoms): 36 to 410 s each on 16 vCPUs (AMD EPYC, Intel Xeon).", "rev-vdW-DF2 single point on a slab, with a search for lower electronic states, 3 runs (87 to 92 atoms): 24 to 444 s each on 16 vCPUs (AMD EPYC, Intel Xeon).", "r²SCAN+rVV10 single point on a slab, with a search for lower electronic states, 2 runs (87 to 92 atoms): 135 to 315 s each on 16 vCPUs (AMD EPYC).", "optB88-vdW single point on a slab, with a search for lower electronic states, 2 runs (87 to 92 atoms): 43 to 119 s each on 16 vCPUs (AMD EPYC, Intel Xeon).", "RPBE single point on a slab, with a search for lower electronic states, 2 runs (87 to 92 atoms): 48 to 88 s each on 16 vCPUs (AMD EPYC, Intel Xeon).", "rev-vdW-DF2 force constants of an adsorbate by finite differences in the DFT code (92 atoms): 1,974 s on 16 vCPUs (Intel Xeon)."]}